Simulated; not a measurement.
{"material": "amorphous Hf₆₀Zr₄₀ oxide", "nominal_atomic_percent": {"Hf": 20.0, "O": 66.67, "Zr": 13.33}, "how_its_cells_were_made": "The learned potential PET-MAD-S 1.6 cooled 6 melts of about 100 atoms (starting temperature 4000 to 4500 K) at 93 to 280 K/ps, with its pressure corrected to DFT's, to 45% of their starting temperature, and then to 300 K in a few ps. VASP, in r²SCAN+rVV10 without spin, then relaxed each glass's atoms and volume at 0 K. Springs kept the hot anions from pairing. So fast a quench leaves more disorder than a real glass has, and the composition may really crystallise or unmix.", "cells": 6, "density": {"method": "The volume that VASP's r²SCAN+rVV10 gave after the learned potential's quench.", "known_error": "It was 4% from the measured density (root mean square) in 45 oxide glasses and dense films.", "g_per_cm3": 7.93}, "thermal_conductivity": {"method": "Calculated by the harmonic theory of Allen and Feldman, in r²SCAN+rVV10 without spin, by our plane-wave PAW DFT code. That relaxed each cell's atoms again at its volume, to 0.003 eV/Å, and found its force constants by perturbation theory, at 500 eV and Γ. They were interpolated to 4×4×4 wavevectors, with the long-ranged forces of the Born charges. A mode's diffusivity sums its couplings to the others by the heat flux, and we gave that sum's delta function a Gaussian's standard deviation of 1.1 to 1.2 meV, which is four spacings of the lower half of the modes. The modes have Bose–Einstein statistics, and the structure is frozen at every temperature. Anharmonicity, the long free paths of sound waves, any electrons' heat and a film's interfaces are left out.", "known_error": "It usually reads low, and it failed its check on films. For about 55 bulk oxide glasses at room temperature, it gave a median 0.8 of the measured value, and 0.65 to 1.1 for eight in ten. About a quarter of those were measured as diffusivities, which we multiplied by our own heat capacities. For 19 oxide and nitride films the median was 0.8 too, but that range was 0.5 to 1.6, and it predicted the changes between one laboratory's films no better than assuming none. In–Zn and In–Ga–Zn oxides read 0.45 to 0.75, and no oxide of Hf or Zr could be checked. Other temperatures are nearly unchecked, and the cold values can be much lower still, as Si₃N₄'s was at 100 K.", "numerical_tests": "In tests on three to fourteen oxide cells each, other k-points, a higher cutoff or HSE06 moved the value at 300 K by under 2%. Twice the atoms moved Al₂O₃'s by 2%, and SiO₂'s by −1 ± 8%. VASP's force constants, with our own sum, agreed within 3% in two cells.", "cautions": ["Some of these results are doubtful; see the notes after them."], "at_300_k_w_per_m_k": 0.9, "its_standard_error_over_the_cells": 0.008, "by_cell_at_300_k_w_per_m_k": {"1": 0.89, "2": 0.915, "3": 0.868, "4": 0.924, "5": 0.895, "6": 0.909}, "thermal_diffusivity_at_300_k_mm2_per_s": 0.351, "by_temperature_w_per_m_k": {"100 K": 0.425, "150 K": 0.602, "200 K": 0.736, "250 K": 0.832, "300 K": 0.9, "400 K": 0.985, "500 K": 1.03, "600 K": 1.06}, "notes_on_the_results": {"cautions": ["In cell 3, the Bragg reflections are near or over our limit for a glass, so there may be some crystalline order."]}}, "minimum_thermal_conductivity": {"method": "Cahill and Pohl's formula, for comparison, with the speeds of sound from Voigt's averages of VASP's r²SCAN+rVV10 elastic constants. For those a learned potential proposed how the ions follow a strain.", "known_error": "For about 75 oxides and nitrides, the value at 300 K was a median 1.0 times the measured one, and 0.7 to 1.6 for eight in ten. Such cells' Young's moduli average about a fifth under the measured ones, so the speeds are probably a tenth low.", "longitudinal_and_transverse_speeds_km_per_s": [5.13, 2.72], "at_300_k_w_per_m_k": 0.98, "at_high_temperature_w_per_m_k": 1.1}, "thermodynamics": {"method": "Our harmonic sums over the same r²SCAN+rVV10 modes of our DFT code, at constant volume.", "known_error": "They weren't checked against measurements. They leave out anharmonicity, expansion, the glass transition and the configurational entropy.", "heat_capacity_j_per_g_k": {"100 K": 0.13, "150 K": 0.199, "200 K": 0.253, "250 K": 0.294, "300 K": 0.323, "400 K": 0.36, "500 K": 0.381, "600 K": 0.394}, "vibrational_entropy_at_300_k_j_per_k_and_mole_of_atoms": 19.6, "zero_point_energy_mev_per_atom": 67.9}, "vibrations": {"method": "Our sums over the same harmonic r²SCAN+rVV10 modes and Allen–Feldman diffusivities of our DFT code, with the cells pooled. A participation ratio is 1 where all atoms share a mode's energy equally.", "known_error": "They weren't checked against measurements. In four cells of various glasses, VASP's wavenumbers agreed within about 5 cm⁻¹ (root mean square). So small a cell describes the lowest band poorly, and overstates a localised mode's participation ratio.", "columns": ["per cent of the modes", "their mean diffusivity in mm²/s", "per cent of the conductivity at 300 K", "their mean participation ratio at Γ", "per cent of the infrared intensity at Γ, by the Born charges of every cell"], "by_wavenumber_per_cm": {"0 to 50": [1.3, 0.992, 5.0, 0.18, 0.2], "50 to 100": [7.0, 0.496, 12.9, 0.22, 0.6], "100 to 150": [9.9, 0.399, 14.4, 0.26, 1.5], "150 to 200": [8.7, 0.373, 11.5, 0.33, 3.4], "200 to 250": [8.2, 0.315, 8.8, 0.37, 7.4], "250 to 300": [8.0, 0.295, 7.7, 0.38, 13.5], "300 to 350": [7.4, 0.306, 7.0, 0.38, 15.5], "350 to 400": [7.1, 0.323, 6.6, 0.38, 14.9], "400 to 450": [7.5, 0.326, 6.6, 0.37, 12.1], "450 to 500": [7.5, 0.323, 6.0, 0.36, 10.5], "500 to 550": [6.9, 0.288, 4.5, 0.32, 7.4], "550 to 600": [5.7, 0.278, 3.3, 0.29, 4.4], "600 to 650": [3.6, 0.271, 1.8, 0.28, 2.9], "650 to 700": [3.4, 0.297, 1.7, 0.3, 1.5], "700 to 750": [3.5, 0.261, 1.4, 0.24, 1.7], "750 to 800": [2.8, 0.169, 0.6, 0.16, 1.3], "800 to 850": [1.3, 0.098, 0.2, 0.08, 0.9], "850 to 900": [0.1, 0.136, 0.0, 0.02, 0.2]}}, "dielectric_response": {"method": "Perturbation theory in r²SCAN+rVV10 by our DFT code, on a shifted 2×2×2 mesh, with the ions' part from the harmonic modes at Γ. One soft mode can dominate that part in a cell, so these are medians over every cell.", "known_error": "These weren't themselves checked against measurements. In 356 oxide cells both constants were a median 2% above those of a method in VASP, whose static constant erred by about 25% against measured oxides. That one was 1.6 to 1.8 times too high for five of nine films with much La or Zr, and only 0.4 to 0.6 of the four highest measured constants, those of Nb₂O₅, SrTa₂O₆, LaLuO₃ and a bismuth borate.", "electronic_dielectric_constant": 4.54, "static_dielectric_constant": 22.2, "mean_born_charges_e": {"Hf": 5.07, "O": -2.55, "Zr": 5.14}}, "notes_on_the_results": {"remarks": ["2 of the 6 melts showed Bragg peaks at first, and ended amorphous only when cooled again, faster."]}, "run_times": ["r²SCAN+rVV10 relaxation, perturbation theory with a field and Allen–Feldman sums in our DFT code, 6 runs (99 to 102 atoms): 670 to 774 s each on 16 vCPUs (AMD EPYC)."]}